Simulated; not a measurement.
{"formula": "KCo5S8", "space_group": "C2/m", "property": "refractive index and optical absorption", "method": {"name": "r²SCAN by independent particles, moved to HSE06's gap, without excitons, local fields, phonons or spin–orbit coupling", "program": "dft", "known_error": "In our tests on 54 crystals with direct gaps over 1.2 eV, it missed the refractive index measured below the gap by 3% on average, while Abbe numbers were about a quarter too high, and absorption near the edge was often only half the measured."}, "notes": ["The onsets share the error of HSE06's gap. In our tests on eight compounds of Cr, Fe, Co or Ni without moments, HSE06's gap was always wider than the measured one, by 0.5 to 2.3 eV, about as much as it lay above plain r²SCAN's.", "Coordinates of k are in the reciprocal axes of the conventional cell."], "caution": "Some of these results are doubtful; see the notes after them.", "structure": {"cell": {"a": 17.245, "b": 3.332, "c": 8.204, "beta": 106.6}, "sites": [["K", "2a", 0, 0, 0], ["Co", "2d", 0, 0.5, 0.5], ["Co", "4i", 0.1591, 0, 0.4737], ["Co", "4i", 0.2035, 0, 0.8263], ["S", "4i", 0.0779, 0, 0.6353], ["S", "4i", 0.2608, 0, 0.3459], ["S", "4i", 0.3242, 0, 0.0184], ["S", "4i", 0.4151, 0, 0.6674]], "relaxed_in": "r²SCAN", "starting_structure": "a calculated one from the Alexandria database"}, "values": {"refractive_index_at_long_wavelengths": 3.72, "electronic_permittivity": 13.9, "refractive_index_at_589_nm": 4.5, "refractive_index_at_589_nm_by_polarisation": {"along b": 3.93, "along c": 4.67, "perpendicular to the bc plane": 4.96}, "birefringence_at_long_wavelengths": 0.398, "birefringence_at_589_nm": 1.039, "abbe_number": null, "onset_of_direct_absorption_at_1_per_μm_eV": 1.61, "onset_above_band_gap_eV": 0.32, "onset_of_direct_absorption_at_10_per_μm_eV": 1.64, "direct_absorption_at_589_nm_per_μm": 44, "efficiency_of_an_ideal_solar_cell_0.5_μm_thick_by_direct_absorption_percent": 22.7}, "ground_state": {"method": "r²SCAN", "program": "dft", "energy_above_hull_meV_per_atom": 13, "magnetic_order": "none"}, "notes_on_the_results": {"notes": ["Every transition is moved up by 0.79 eV, which makes the least direct gap 1.61 eV, as in HSE06. The band gap in HSE06 is 1.28 eV, and without phonons nothing is absorbed between the two.", "The transition across r²SCAN's least direct gap, at a point near k = (0.07, 0.2, 0.38), is weak: its Kane energy 2|p|²/m is 0.23 eV, as a mean over polarisations. No transition at that point up to 3.0 eV higher has a mean Kane energy of 1 eV. But absorption is strong just above that gap, so the transition across the least direct gap doesn't describe the edge.", "The polarisations' onsets lie close together: their spread, from where one reaches 1 per μm to where all do, is 0.07 eV.", "Up to 9 eV, the mean ε₂, smoothed by 0.1 eV, has a peak of 19 at 2.3 eV.", "Light of 589 nm lies above the direct gap, so the index there is the real part of a complex one, which we haven't tested and which can change fast with the wavelength. The mean index doesn't rise from 656 nm to 486, where it is 5.03 and 3.52, so it has no Abbe number.", "Sunlight (AM1.5G) offers 36.3 mA/cm² above the band gap of 1.28 eV, of which a film 500 nm thick on a mirror, with no reflection at its front, absorbs 25.3 by direct transitions. With only the radiative loss of a perfect absorber with that gap, a film's efficiency would be 22.7%. With so indirect a gap a real film also absorbs with a phonon's help, as silicon does, and could be far more efficient.", "If this gap lies between the filled and the empty d levels of Co, HSE06 may overstate it, since in pyrite it sets such levels over 1 eV farther apart than GW does (Zhang and Jiang, 2021, Front. Chem. 9, 747972). The onsets would then be too high, and the index too low.", "The remaining notes are on the crystal's structure and ground state.", "In r²SCAN, a gap as narrow as this crystal's is often half the real one, or less."]}, "run_times": {"this_property": ["HSE06 single point with band energies, 2 runs (14 atoms, 80 k-points): 38 s (bands at 1 k-point) and 46 s (bands at 7 k-points) on 16 vCPUs (Intel Xeon).", "r²SCAN single point with independent-particle optics (14 atoms, 192 k-points, 96-point k-mesh for the optics, 143 bands, k·p interpolation between the k-points): 50 s on 16 vCPUs (Intel Xeon).", "r²SCAN single point with independent-particle optics (14 atoms, 192 k-points, 1 k-point for the optics, 44 empty bands): 19 s on 16 vCPUs (Intel Xeon).", "Together these used 41 vCPU-minutes."]}}